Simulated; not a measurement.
{"title": "Dissociative adsorption, on bare TiN(100): SiH(NMe₂)₃ dissociates at its bond to NMe₂", "sort": "dissociative adsorption", "process": "Steps of this sort occur in chemical vapour and atomic layer deposition. These molecules and this surface are one of many combinations that were calculated for comparison, and need not be a working process.", "equation": "SiH(NMe₂)₃ → SiH(NMe₂)₂* + NMe₂*", "notation": "A star marks what is bound to the surface. NMe₂ is dimethylamido.", "surface": "bare TiN(100)", "molecules": ["SiH(NMe₂)₃, tris(dimethylamino)silane (3DMAS)"], "series": [{"series": "on several surfaces: SiH(NMe₂)₃ dissociates at its bond to NMe₂", "what_changes": "the surface", "here": "bare TiN(100)"}, {"series": "on bare TiN(100): SiHL₃ dissociates at its bond to L", "what_changes": "the ligand L", "here": "NMe₂"}, {"series": "on bare TiN(100): a precursor of Si dissociates at its bond to NMe₂", "what_changes": "the rest of the precursor", "here": "SiH(NMe₂)₃"}], "method": {"slab": "The slab was cut from the bulk crystal, with 4 atomic layers. The lowest 2 are held at the bulk's places. The cell has r²SCAN+rVV10's own lattice constants. For this record DFT relaxed all but the 52 held atoms of the slab's 104 (Ti₅₂N₅₂), in a periodic cell of 10.77 by 10.77 Å at 90° (1.16 nm²) that is 25 Å high.", "dft": "Plane-wave PAW DFT in our DFT code, with a cutoff of 510 eV (around which the plane waves fade out), a 3×3 mesh of k-points centred on Γ, Gaussian smearing of 0.2 eV and a dipole correction. Each gas is one molecule in a box, at the same cutoff. Structures were converged on r²SCAN+rVV10's own forces, to 0.03 eV/Å unless a doubt says otherwise, by our optimiser, in which a learned potential only chooses the next point. Each energy is then a single point with a search for lower electronic states, magnetic ones included. The values in rev-vdW-DF2 and RPBE are such single points on r²SCAN+rVV10's structures, and not those methods' own minima or saddles. RPBE has no dispersion term, so can put a state that dispersion binds, as it does a large adsorbed molecule, far too high.", "search": "Paths were searched with the potential PET-MAD (PET-MAD-S 1.6, learned from r²SCAN without spin), with D3(BJ) added. From 8 choices of reacting atoms it relaxed 207 poses with the bonds half made, tried to climb from 32 of them to saddles, and drove the bonds from 20 other starts, and found 30 paths, repeats included. The choices were of these sorts: with the molecule's Si brought to an N atom bonded to five Ti, and its N to a Ti atom bonded to five N; over one Ti atom; with the molecule's Si brought to a Ti atom bonded to five N, and its N to a Ti atom bonded to five N; with only the ligand brought to a Ti atom bonded to five N. A second learned potential made 186 further searches for saddles and relaxed 200 poses of the adsorbed gas. 4 of the lowest paths were then tried in DFT. The record gives one that runs downhill from the gas if there is one, and otherwise the lowest, preferring those without side reactions. Each saddle has a negative curvature in DFT, and was followed down on both sides. A lower path, or another reaction altogether, may exist. Any barrier between the gas and the path's start wasn't searched for in DFT.", "zero_point_terms": "They are harmonic, from the vibrations of 17 atoms at and around the reacting bonds, with all the others held. Each is for r²SCAN+rVV10's own states, and needn't suit a method whose value is between others. None is given for a value whose free molecule isn't wholly among those atoms. ", "warnings": "The optimiser's points go through the program's interface for dynamics, which can warn of a trajectory's energy whenever the search jumps to an unrelated structure. A real change of electronic state at a given structure shows against its single point, and is then listed as a doubt."}, "known_errors": ["This sort of step missed our check against measurements. Against 10 barriers from the gas to the dissociation of H₂, CH₄ and NH₃ on elemental metals, derived from experiments, r²SCAN+rVV10 was off by 0.34 eV on average (55% of their mean size), and too low in 9. Of 24 differences over 0.3 eV between those cases, r²SCAN+rVV10 had the right sign in 24, and was off by 0.26 eV (35%) on average. Most of the references are for a rigid face, where ours relaxes. That of H₂ on Ru is on the way in from the gas, where ours is a later saddle. No precursor was checked.", "In 97 random steps of this kind, searched with one potential, a second search with twice the tries found a path more than 0.1 eV lower, or one with no barrier, in 16, where barriers averaged 0.9 eV. Three slower ones hadn't ended, and neither search can find a mechanism that wasn't among its routes.", "On our structures, mostly of non-metals, VASP's single points repeated 133 of r²SCAN+rVV10's barriers to 0.008 eV on average (1% of their mean size), and 159 reaction energies to 0.012 eV (1%). A finer k-mesh moved such values by under 0.01 eV on average (under 1%), and by 0.17 eV at most.", "Reactions weren't tested so.", "Energies are electronic ones, extrapolated to no smearing, with no zero-point, thermal or entropy terms and no spin–orbit coupling. They hold for this slab and coverage, and the slab's size wasn't varied for this case."], "doubts": ["Some of these results are doubtful; see the notes after them."], "reacting_bonds": {"site_and_mechanism": "with the molecule's Si brought to an N atom bonded to five Ti, and its N to a Ti atom bonded to five N", "bonds_to_break": ["Si105–N108"], "pairs_that_the_search_drew_together": ["Si105–N100", "N108–Ti90"]}, "outcome": "One saddle was found on the path.", "values": [{"quantity": "barrier", "definition": "The energy of the saddle less that of the path's start.", "eV": {"r²SCAN+rVV10": 0.21, "rev-vdW-DF2": 0.21, "RPBE": 0.17}, "agreement": "The slab's 2 methods with dispersion span 0.00 eV, or 0% of r²SCAN+rVV10's value.", "zero_point_term_to_add_eV": {"r²SCAN+rVV10": -0.01}}, {"quantity": "saddle's energy from the gas", "definition": "The energy of the saddle less that of the reactants apart. It's negative where the saddle lies below the gas's level.", "eV": {"r²SCAN+rVV10": -1.18, "rev-vdW-DF2": -0.84, "RPBE": 1.5}, "agreement": "The slab's 2 methods with dispersion agree on the sign, and span 0.34 eV, or 29% of r²SCAN+rVV10's value. RPBE, without dispersion, has the opposite sign to r²SCAN+rVV10."}, {"quantity": "reverse barrier", "definition": "The energy of the saddle less that of the path's end.", "eV": {"r²SCAN+rVV10": 0.07, "rev-vdW-DF2": 0.05, "RPBE": 0.07}, "agreement": "The slab's 2 methods with dispersion span 0.02 eV.", "zero_point_term_to_add_eV": {"r²SCAN+rVV10": -0.01}}, {"quantity": "largest rise", "definition": "Each method's own largest rise from one state to a later one, between the reactants and the products, among the states that it calculated. In r²SCAN+rVV10 it's from the path's start to the saddle.", "eV": {"r²SCAN+rVV10": 0.21, "rev-vdW-DF2": 0.21, "RPBE": 1.5}, "agreement": "The slab's 2 methods with dispersion span 0.00 eV, or 0% of r²SCAN+rVV10's value.", "zero_point_term_to_add_eV": {"r²SCAN+rVV10": -0.01}}, {"quantity": "adsorption energy", "definition": "The energy of the path's start less that of the reactants apart. It's negative where the gas binds, before it reacts. Only places near the reacting sites were searched.", "eV": {"r²SCAN+rVV10": -1.38, "rev-vdW-DF2": -1.05, "RPBE": 1.32}, "agreement": "The slab's 2 methods with dispersion agree on the sign, and span 0.33 eV, or 24% of r²SCAN+rVV10's value. RPBE, without dispersion, has the opposite sign to r²SCAN+rVV10."}, {"quantity": "reaction energy", "definition": "The energy of the path's end less that of the reactants apart. It's negative where the step releases energy. The product is the minimum in which this path ends, and may not be the lowest.", "eV": {"r²SCAN+rVV10": -1.25, "rev-vdW-DF2": -0.89, "RPBE": 1.42}, "agreement": "The slab's 2 methods with dispersion agree on the sign, and span 0.36 eV, or 29% of r²SCAN+rVV10's value. RPBE, without dispersion, has the opposite sign to r²SCAN+rVV10."}, {"quantity": "reaction energy to the lowest product found", "definition": "The same equation's energy, to the lowest product of a separate search over sites and conformers, which a learned potential proposed and DFT relaxed. No path to that product was calculated. This case's series take this value. Its route or site, before it relaxed: over one Ti atom. In it Ti82 is bonded to N94, N95, N69, N103, N104 and Si105; Si105 is bonded to H106, N126, N117 and Ti82; N108 is bonded to C109, C107 and Ti86.", "eV": {"r²SCAN+rVV10": -1.48, "rev-vdW-DF2": -1.16, "RPBE": 0.65}, "agreement": "The slab's 2 methods with dispersion agree on the sign, and span 0.32 eV, or 22% of r²SCAN+rVV10's value. RPBE, without dispersion, has the opposite sign to r²SCAN+rVV10."}], "notes": ["No rate is given, since the barrier or the vibrations that were calculated don't support one.", "rev-vdW-DF2's values are less sure, since the program warned of the path's start, the saddle and the path's end (density in vacuum).", "RPBE's values are less sure, since the program warned of the path's start, the saddle and the path's end (density in vacuum)."], "states": {"about": "All of these are r²SCAN+rVV10's, unless a key names another method. An atom's number is its place in the cell, and a bonded neighbour is any atom within about 1.3 times the sum of the covalent radii, which at a saddle can be a mere contact. Energies count from the surface before the step, with any arriving gas far away. An imaginary wavenumber is from DFT's curvature along a direction that the optimiser's model gave, so its size is a lower limit. Stiff vibrations are the harmonic ones above 1300 cm⁻¹, of the atoms around the reacting bonds alone. Where a molecule has no bound empty level, its LUMO is a state of its box. A d band's centre is taken from 10 eV below the Fermi level to 5 eV above. The dipole is the whole cell's, and is positive where its positive end is on top.", "in_order": [{"state": "the surface before the step", "is": "a minimum", "bonded_neighbours_Å": {"Ti90": "N77 2.00, N99 2.12, N100 2.12, N98 2.12, N103 2.12", "N100": "Ti87 2.12, Ti88 2.12, Ti91 2.12, Ti90 2.12, Ti65 2.16"}, "bader_charges_e": {"Ti90": 1.84, "N100": -1.78}, "work_function_eV": 2.79, "d_band_centres_from_the_fermi_level_eV": {"Ti90": 0.6}, "dipole_e_Å": -0.14}, {"state": "the arriving gas", "is": "a molecule of SiC₆H₁₉N₃", "lengths_Å": {"Si105–N108": 1.71}, "stiff_vibrations_per_cm": [2167], "bonded_neighbours_Å": {"Si105": "H106 1.49, N108 1.71, N126 1.72, N117 1.72", "N108": "C109 1.45, C107 1.45, Si105 1.71"}, "bader_charges_e": {"Si105": 3.12, "N108": -1.54}, "homo_lumo_gap_eV": {"r²SCAN+rVV10": 4.7}}, {"state": "the path's start", "is": "a minimum", "energy_eV": -1.38, "lengths_Å": {"Si105–N108": 1.97, "Si105–N100": 1.8, "N108–Ti90": 2.28}, "stiff_vibrations_per_cm": [1350, 1597], "bonded_neighbours_Å": {"Ti90": "N98 2.04, N77 2.10, N103 2.13, N99 2.13, N100 2.18, N108 2.28", "N100": "Si105 1.80, Ti90 2.18, Ti91 2.21, Ti88 2.23, Ti87 2.28, Ti65 2.33", "Si105": "H106 1.66, N126 1.75, N100 1.80, N117 1.82, N108 1.97", "N108": "C109 1.48, C107 1.48, Si105 1.97, Ti90 2.28"}, "bader_charges_e": {"Ti90": 1.91, "N100": -2.06, "Si105": 3.1, "N108": -1.37, "sum over the atoms from the gas": 0.09}, "work_function_eV": 2.46, "dipole_e_Å": 0.05, "other_bonds_since_the_reactants": "Ti87–N117 and Ti88–H106 formed"}, {"state": "the saddle", "is": "a saddle", "energy_eV": -1.18, "lengths_Å": {"Si105–N108": 2.61, "Si105–N100": 1.74, "N108–Ti90": 2.13}, "imaginary_wavenumber_per_cm": 90, "stiff_vibrations_per_cm": [1362, 1736], "bonded_neighbours_Å": {"Ti90": "N98 2.02, N99 2.12, N108 2.13, N103 2.14, N77 2.16, N100 2.22", "N100": "Si105 1.74, Ti91 2.22, Ti90 2.22, Ti88 2.27, Ti87 2.30, Ti65 2.43", "Si105": "H106 1.58, N126 1.72, N100 1.74, N117 1.79", "N108": "C107 1.45, C109 1.46, Ti90 2.13"}, "bader_charges_e": {"Ti90": 1.96, "N100": -2.12, "Si105": 3.05, "N108": -1.18, "sum over the atoms from the gas": 0.11}, "work_function_eV": 2.47, "dipole_e_Å": 0.05, "other_bonds_since_the_reactants": "Ti87–N117 and Ti88–H106 formed"}, {"state": "the path's end", "is": "a minimum", "energy_eV": -1.25, "lengths_Å": {"Si105–N108": 3.17, "Si105–N100": 1.72, "N108–Ti90": 2.08}, "stiff_vibrations_per_cm": [1885], "bonded_neighbours_Å": {"Ti90": "N98 2.02, N108 2.08, N99 2.12, N103 2.14, N77 2.22, N100 2.26", "N100": "Si105 1.72, Ti91 2.23, Ti90 2.26, Ti88 2.29, Ti87 2.30, Ti65 2.48", "Si105": "H106 1.54, N126 1.71, N100 1.72, N117 1.78, Ti88 2.72", "N108": "C107 1.44, C109 1.44, Ti90 2.08"}, "bader_charges_e": {"Ti90": 1.97, "N100": -2.14, "Si105": 3.09, "N108": -1.16, "sum over the atoms from the gas": 0.14}, "work_function_eV": 2.38, "dipole_e_Å": 0.1, "other_bonds_since_the_reactants": "Ti87–N117, Ti88–Si105 and Ti88–H106 formed"}]}, "structures": {"about": "Positions in Å of the reacting groups and the atoms that hold them, with the vacuum along +z. The slab is periodic in its plane, so two bonded atoms may be printed a cell apart. The minima and saddles are r²SCAN+rVV10's.", "the path's start": "Ti65 5.37 5.38 10.28; N77 5.80 3.32 10.26; Ti87 3.20 4.98 12.32; Ti88 4.96 7.52 12.32; Ti90 5.83 3.23 12.35; Ti91 7.55 5.81 12.24; N98 6.23 1.23 12.41; N99 3.72 2.89 12.37; N100 5.42 5.36 12.62; N103 7.90 3.72 12.32; Si105 5.13 5.44 14.39; H106 4.84 7.05 14.12; C107 7.24 3.69 15.13; N108 5.87 3.62 14.60; C109 5.28 2.44 15.27; H110 7.25 3.71 16.23; H111 7.79 4.56 14.77; H112 7.80 2.79 14.82; H113 4.38 2.11 14.77; H114 5.06 2.61 16.33; H115 6.00 1.62 15.20; C116 2.69 4.03 15.25; N117 3.33 5.20 14.63; C118 2.68 6.36 15.25; H119 2.93 3.12 14.70; H120 1.61 4.17 15.21; H121 2.98 3.90 16.30; H122 1.61 6.34 15.03; H123 3.10 7.29 14.89; H124 2.79 6.33 16.35; C125 5.74 5.48 17.11; N126 5.93 6.09 15.81; C127 6.42 7.44 15.94; H128 5.29 4.49 17.02; H129 5.08 6.09 17.74; H130 6.69 5.37 17.66; H131 7.37 7.44 16.49; H132 6.59 7.89 14.96; H133 5.72 8.09 16.50", "the saddle": "Ti65 5.38 5.38 10.24; N77 5.80 3.32 10.27; Ti87 3.19 4.97 12.32; Ti88 4.96 7.56 12.29; Ti90 5.82 3.20 12.43; Ti91 7.56 5.80 12.24; N98 6.23 1.22 12.36; N99 3.72 2.89 12.37; N100 5.43 5.37 12.67; N103 7.89 3.73 12.33; Si105 5.08 5.64 14.35; H106 4.84 7.19 14.20; C107 7.25 3.21 15.12; N108 5.90 3.17 14.56; C109 5.30 1.97 15.15; H110 7.24 3.10 16.21; H111 7.77 4.13 14.87; H112 7.86 2.36 14.75; H113 4.35 1.70 14.67; H114 5.10 2.09 16.23; H115 5.97 1.11 15.03; C116 2.90 4.01 15.30; N117 3.37 5.24 14.66; C118 2.60 6.35 15.27; H119 3.31 3.15 14.80; H120 1.80 3.97 15.21; H121 3.15 3.97 16.37; H122 1.53 6.19 15.09; H123 2.90 7.31 14.85; H124 2.75 6.37 16.36; C125 5.90 5.21 16.98; N126 6.10 5.90 15.72; C127 6.85 7.13 15.88; H128 5.38 4.27 16.82; H129 5.31 5.83 17.67; H130 6.85 5.00 17.46; H131 7.85 6.92 16.27; H132 6.96 7.65 14.93; H133 6.35 7.82 16.59", "the path's end": "Ti65 5.38 5.37 10.23; N77 5.80 3.32 10.29; Ti87 3.19 4.97 12.33; Ti88 4.96 7.58 12.26; Ti90 5.82 3.17 12.50; Ti91 7.55 5.80 12.25; N98 6.23 1.20 12.31; N99 3.73 2.89 12.39; N100 5.41 5.38 12.71; N103 7.88 3.72 12.35; Si105 5.05 5.82 14.34; H106 4.84 7.34 14.24; C107 7.29 2.80 15.11; N108 5.96 2.79 14.54; C109 5.31 1.61 15.05; H110 7.27 2.60 16.19; H111 7.80 3.74 14.92; H112 7.93 1.98 14.68; H113 4.30 1.48 14.62; H114 5.18 1.64 16.14; H115 5.88 0.69 14.82; C116 3.05 4.03 15.36; N117 3.39 5.29 14.69; C118 2.53 6.34 15.28; H119 3.68 3.24 14.99; H120 2.00 3.79 15.13; H121 3.15 4.11 16.45; H122 1.48 6.08 15.10; H123 2.73 7.31 14.82; H124 2.69 6.41 16.36; C125 5.99 5.03 16.85; N126 6.16 5.80 15.64; C127 7.11 6.89 15.80; H128 5.42 4.12 16.65; H129 5.49 5.61 17.63; H130 6.97 4.72 17.24; H131 8.12 6.50 15.98; H132 7.15 7.51 14.89; H133 6.84 7.54 16.64"}, "notes_on_the_results": {"doubts": ["The program warned of the electronic state or energy of the lowest product (density in vacuum).", "The program warned of the lowest product in rev-vdW-DF2 (density in vacuum).", "The program warned of the lowest product in RPBE (density in vacuum).", "The program warned of the electronic state or energy of the path's start (density in vacuum).", "The program warned of the electronic state or energy of the saddle (density in vacuum).", "The program warned of the electronic state or energy of the path's end (density in vacuum)."]}, "run_times": ["search for the step's paths with the learned potential PET-MAD and D3(BJ) (133 atoms): 3,736 s on 16 vCPUs (Intel Xeon).", "first guesses at the step's saddles with the learned potential PET-MAD and D3(BJ) (133 atoms): 823 s on 16 vCPUs (AMD EPYC).", "searches for saddles and their ends with a learned potential, and not DFT, 3 runs (133 atoms): 21 to 453 s each on one shared H100.", "turning groups about their bonds, with no energies: 3 s on 4 vCPUs (AMD EPYC).", "relaxations with a learned potential, and not DFT, 2 runs (133 atoms): 41 to 67 s each on one shared H100.", "checks of the proposed structures with the learned potential PET-MAD and D3(BJ), 2 runs (133 atoms): 27 to 164 s each on 8 vCPUs (AMD EPYC).", "r²SCAN+rVV10 relaxation in our DFT code, with the learned potential PET-MAD choosing the steps, 9 runs (104 to 133 atoms): 171 to 1,250 s each on 16 vCPUs (AMD EPYC, Intel Xeon).", "r²SCAN+rVV10 single point in our DFT code, with a search for lower electronic states, 12 runs (104 to 133 atoms): 631 to 1,799 s each on 16 vCPUs (AMD EPYC, Intel Xeon).", "r²SCAN+rVV10 relaxation of a molecule in our DFT code, with the learned potential PET-MAD choosing the steps (29 atoms): 38 s on 8 vCPUs (AMD EPYC).", "r²SCAN+rVV10 single point of a molecule in our DFT code, with a search for lower electronic states (29 atoms): 42 s on 8 vCPUs (AMD EPYC).", "r²SCAN+rVV10 search for saddles and their ends in our DFT code, with the learned potential PET-MAD choosing the steps (133 atoms): 5,982 s on 16 vCPUs (Intel Xeon).", "search for the lowest product with the learned potential PET-MAD and D3(BJ) (133 atoms): 695 s on 16 vCPUs (AMD EPYC).", "rev-vdW-DF2 single point in our DFT code, with a search for lower electronic states, 2 runs (104 to 133 atoms): 539 to 604 s each on 16 vCPUs (AMD EPYC).", "RPBE single point in our DFT code, with a search for lower electronic states, 2 runs (104 to 133 atoms): 451 to 472 s each on 16 vCPUs (AMD EPYC).", "rev-vdW-DF2 single point of a molecule in our DFT code, with a search for lower electronic states (29 atoms): 35 s on 8 vCPUs (AMD EPYC).", "RPBE single point of a molecule in our DFT code, with a search for lower electronic states (29 atoms): 21 s on 8 vCPUs (AMD EPYC).", "rev-vdW-DF2 single points on 3 structures in our DFT code, with a search for lower electronic states (133 atoms): 1,481 s on 16 vCPUs (AMD EPYC).", "RPBE single points on 3 structures in our DFT code, with a search for lower electronic states (133 atoms): 1,431 s on 16 vCPUs (Intel Xeon 6975P-C).", "r²SCAN+rVV10 force constants by finite differences in our DFT code, 4 runs (104 to 133 atoms): 2,301 to 3,884 s each on 16 vCPUs (AMD EPYC).", "r²SCAN+rVV10 force constants by finite differences in our DFT code (29 atoms): 909 s on 8 vCPUs (Intel Xeon)."]}